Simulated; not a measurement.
{"formula": "Zr6CuSe2", "space_group": "P-62m", "property": "relaxed structure and formation energy", "method": {"name": "r²SCAN", "program": "dft", "known_error": "On compounds other than oxides and halides in our tests, it missed measured formation enthalpies by 0.06 eV per atom and volumes by 1.6% on average. Its competing phases and elements may have used any of our builds. Put on one zero, their energies agreed within 0.13 meV per atom in nine of ten, but about one magnetic run in fifty ended in another state."}, "notes": ["A learned potential took the relaxation's first steps, and DFT finished it. No distortion of lower symmetry was looked for, except any that an order of spins or orbitals brings, so the crystal may be unstable against one.", "The hull is built from a list of measured and predicted phases of these elements, in the same method. Most of those were relaxed by a learned potential and then loosely by DFT, which in a few left the potential's cell as it was.", "In our tests the cohesive energies of 22 transition metals missed by 0.4 eV per atom on average, and a compound carries its elements' errors in proportion.", "The states at the Fermi level are averaged over about 0.1 eV.", "A label such as Zr1 counts that element's sites, in the structure's order.", "The formation energy is relative to ω-Zr (lower in r²SCAN than its usual form), fcc Cu and trigonal Se."], "structure": {"cell": {"a": 7.417, "c": 3.72}, "sites": [["Zr", "3f", 0.4157, 0, 0], ["Zr", "3g", 0.7517, 0, 0.5], ["Cu", "1a", 0, 0, 0], ["Se", "2d", "1/3", "2/3", 0.5]], "relaxed_in": "r²SCAN", "before_relaxation": {"source": "a calculated one from the Alexandria database", "space_group": "P-62m", "cell": {"a": 7.455, "c": 3.733}, "sites": [["Zr", "3f", 0.4149, 0, 0], ["Zr", "3g", 0.7506, 0, 0.5], ["Cu", "1a", 0, 0, 0], ["Se", "2d", "1/3", "2/3", 0.5]]}}, "values": {"formation_energy_eV_per_atom": -0.729, "energy_above_hull_meV_per_atom": 23, "cohesive_energy_eV_per_atom": 5.52, "band_gap_eV": 0.0, "states_at_fermi_level_per_eV_per_atom": 0.46, "unenhanced_sommerfeld_coefficient_mJ_per_K2_per_mol_of_atoms": 1.07, "density_g_per_cm3": 7.2, "volume_Å3_per_atom": 19.7, "magnetic_order": "none", "dimensions_of_bonding": 3, "is_polar": false, "nearest_neighbours_Å": {"Zr–Cu": 2.62, "Zr–Se": 2.84}, "neighbours": {"Zr1": "4 Se at 2.90 Å, 1 Cu at 3.08 Å and 8 Zr (2 at 3.11, 4 at 3.27 and 2 at 3.72 Å)", "Zr2": "2 Cu at 2.62 Å, 2 Se at 2.84 Å and 10 Zr (8 at 3.11 to 3.27 and 2 at 3.72 Å)", "Cu": "9 Zr (6 at 2.62 and 3 at 3.08 Å)", "Se": "9 Zr (3 at 2.84 and 6 at 2.90 Å)"}, "shortest_distances_of_other_pairs_Å": {"Cu–Cu": 3.72}, "lowest_mixture_of_other_formulas": [{"formula": "Zr2Se", "space_group": "Pnnm", "share_of_atoms": 0.667, "formation_energy_eV_per_atom": -1.058, "structure_is_from": "the Materials Project"}, {"formula": "Zr2Cu", "space_group": "I4/mmm", "share_of_atoms": 0.333, "formation_energy_eV_per_atom": -0.128, "structure_is_from": "the Materials Project"}], "energy_above_that_mixture_meV_per_atom": 19}, "notes_on_the_results": {"notes": ["Through its 4 Se, Zr1 shares edges with 8 Zr, and corners with 16 Zr (Zr–Se–Zr 69 to 140°). Through its 2 Se, Zr2 shares edges with 2 Zr, and corners with 12 Zr (Zr–Se–Zr 69 to 140°). That count leaves out Cu.", "The crystal lies 23 meV per atom above another structure of this formula, one built by analogy with a form of Zr₆FeSe₂, in space group Pnnm. That structure has a formation energy of −0.753 eV per atom and 20.4 Å³ per atom, and is listed with 36 atoms in its primitive cell. On its own mesh of k-points, that structure's gap is zero in r²SCAN.", "The relaxed crystal is itself among the listed phases, one from Alexandria.", "No lower state came from starting with parallel spins."]}, "run_times": {"relaxation_and_ground_state": ["The learned potential PET-MAD, first guess at the structure, which DFT may not use (9 atoms): 14 s on 4 vCPUs (Intel Xeon).", "r²SCAN single point, 5 runs (9 atoms): from 10 s (250 k-points, light settings) to 20 s (637 k-points) on 4 vCPUs (Intel Xeon), summing to 81 s.", "r²SCAN relaxation (9 atoms, 250 k-points, 6 steps): 27 s on 4 vCPUs (Intel Xeon).", "r²SCAN single point with band energies (9 atoms, 297 k-points, bands at 132 k-points): 17 s on 16 vCPUs (Intel Xeon).", "Together these used 13 vCPU-minutes."]}}